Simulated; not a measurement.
{"formula": "MnPS", "space_group": "Pmn2_1", "property": "magnetic ground state among collinear orders", "method": {"name": "r²SCAN", "program": "dft", "known_error": "On metals of V to Ni other than oxides and halides in our tests, it told rightly whether a magnet has a net moment or is an antiferromagnet in 82 of 96, made strong magnets' net moments 14% too large on average, and gave moments to 13 of 22 that have no magnetic order. Its competing phases and elements may have used any of our builds. Put on one zero, their energies agreed within 0.13 meV per atom in nine of ten, but about one magnetic run in fifty ended in another state."}, "notes": ["The moments are spins alone, and a site's is that within a sphere whose radius is about 0.4 of its atom's shortest bond.", "Plain r²SCAN's moments in the antiferromagnetic metals that we tested were about right where the measured ones are large, but 1 to 2 μB too high where those are about 2 μB or less. Plain r²SCAN also gives moments, small or large, to many metals that have no magnetic order.", "r²SCAN's large moments on Mn made several metals' volumes over 5% too large in our tests."], "caution": "Some of these results are doubtful; see the notes after them.", "structure": {"cell": {"a": 3.598, "b": 4.841, "c": 5.994}, "sites": [["Mn", "2a", 0, 0.2552, 0], ["P", "2a", 0, 0.4274, 0.3893], ["S", "2a", 0, 0.0785, 0.6069]], "relaxed_in": "r²SCAN", "starting_structure": "a calculated one from the Alexandria database"}, "values": {"magnetic_order": "antiferromagnetic", "kind_of_order_is_decided_in_this_method": false, "net_moment_μB_per_formula_unit": 0.0, "site_moments_μB": {"Mn": [3.71, -3.71], "P": [0.14, -0.14]}, "list_of_orders": [{"order": "the ground state's order (spins opposed in none of the Mn–Mn pairs at 3.60 Å, none at 4.22 Å, all at 4.28 Å and all at 4.84 Å)", "energy_meV_per_magnetic_atom": -26}, {"order": "parallel spins", "energy_meV_per_magnetic_atom": 0}, {"order": "spins opposed in all of the Mn–Mn pairs at 3.60 Å, half at 4.22 Å, half at 4.28 Å and all at 4.84 Å", "energy_meV_per_magnetic_atom": 65}, {"order": "spins opposed in all of the Mn–Mn pairs at 3.60 Å, half at 4.22 Å, half at 4.28 Å and none at 4.84 Å", "energy_meV_per_magnetic_atom": 67}]}, "ground_state": {"method": "r²SCAN", "program": "dft", "energy_above_hull_meV_per_atom": 210}, "notes_on_the_results": {"notes": ["By their coarse meshes of k-points, the list's energies can be several meV off.", "The crystal's relaxation moved far from the starting structure.", "The magnetic order is undecided, since the lowest states are too close to rank with confidence. One of them has a net moment of 4.0 μB per formula unit, and the values are for another. Spins are parallel out to 4.22 Å, and opposed in all of the Mn–Mn pairs at 4.28 Å and in all at 4.84 Å. The spins form (010) layers 2.5 Å apart, two up and two down.", "This is the lowest state found from 32 collinear starts. The list's distances and energies, per Mn, are from rougher runs with fewer k-points, on one structure close to the final one. With the two compared states relaxed and with the full k-points, this state lies 3.5 meV per Mn below parallel spins. The list leaves out further states, from +79 up."]}}